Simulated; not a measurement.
{"formula": "MgZrPt2Sb2", "space_group": "I-42d", "property": "Seebeck coefficient against doping and temperature", "of": {"carriers": "electrons"}, "method": {"name": "Boltzmann equation at a constant relaxation time, on r²SCAN's bands with spin–orbit coupling", "program": "The DFT code and BoltzTraP2 26.3.1", "known_error": "In our tests on 18 doped crystals with gaps under 1 eV in r²SCAN, it missed 76 measured coefficients by 24 μV/K in the median, and nine in ten by under 100."}, "notes": ["BoltzTraP2 interpolated the bands from 107 k-points that symmetry leaves distinct, and misses further points near the edges by about 3 meV.", "In an intermetallic compound of a transition metal, HSE06 can make the gap far too wide.", "Each mass is that of one parabolic band with as many electrons and the same conductivity or Seebeck coefficient. Those are of the electrons alone, and count the undoped crystal's own among them.", "The values without an axis are for grains of all orientations side by side.", "While one sign of carrier conducts, the coefficient depends on how the relaxation time changes with energy, and not on its length. The second set of values has scattering in proportion to the density of states, which in doped crystals missed measurements by more, nearly always falling short, and sometimes had the wrong sign.", "Doping only moves the Fermi level in the static crystal's bands, which is crude at 10²¹ per cm³. Phonon drag and polarons are left out, and whether the crystal can be so doped or so heated isn't calculated.", "The remaining notes are on the crystal's structure and ground state.", "The ground state's two gaps alone don't show whether spin–orbit coupling has inverted the bands.", "With spin–orbit coupling a gap in r²SCAN is usually too narrow, unless the bands are inverted, so it needn't be nearer the real one than the gap without."], "caution": "Some of these results are doubtful; see the notes after them.", "structure": {"cell": {"a": 6.346, "c": 12.727}, "sites": [["Mg", "4a", 0, 0, 0], ["Zr", "4b", 0, 0, 0.5], ["Pt", "8d", 0.2608, 0.25, 0.125], ["Sb", "8c", 0, 0, 0.245]], "relaxed_in": "r²SCAN", "starting_structure": "a calculated one from the Open Quantum Materials Database"}, "values": {"net_doping_per_cm3": [1e+18, 1e+19, 1e+20, 1e+21], "seebeck_coefficient_microvolt_per_K": {"300 K": [-232, -97, -50, -59], "600 K": [-142, -192, -115, -104], "900 K": [23, -135, -188, -136]}, "seebeck_coefficient_with_scattering_by_density_of_states_microvolt_per_K": {"300 K": [-152, -18, 27, 5], "600 K": [-166, -82, 26, 17], "900 K": [-81, -99, -10, 27]}, "seebeck_coefficient_by_axis_microvolt_per_K": {"a": {"300 K": [-235, -99, -57, -69], "600 K": [-148, -203, -136, -117], "900 K": [18, -154, -217, -149]}, "c": {"300 K": [-230, -94, -39, -19], "600 K": [-135, -179, -83, -54], "900 K": [31, -107, -134, -84]}}, "conductivity_over_relaxation_time_1e18_per_ohm_m_s": {"300 K": [0.17, 1.2, 4.8, 21], "600 K": [0.21, 0.83, 4.2, 21], "900 K": [0.7, 0.83, 3.6, 20]}, "conductivity_over_relaxation_time_by_axis_1e18_per_ohm_m_s": {"a": {"300 K": [0.13, 0.94, 4.2, 25], "600 K": [0.17, 0.69, 3.9, 25], "900 K": [0.62, 0.75, 3.5, 24]}, "c": {"300 K": [0.24, 1.6, 5.9, 12], "600 K": [0.28, 1.1, 4.9, 12], "900 K": [0.85, 1.0, 3.7, 12]}}, "undoped_seebeck_coefficient_microvolt_per_K": {"300 K": -100, "600 K": -17, "900 K": 46}, "undoped_seebeck_coefficient_with_scattering_by_density_of_states_microvolt_per_K": {"300 K": -274, "600 K": -144, "900 K": -76}, "undoped_seebeck_coefficient_by_axis_microvolt_per_K": {"a": {"300 K": -172, "600 K": -16, "900 K": 43}, "c": {"300 K": -36, "600 K": -17, "900 K": 52}}, "undoped_conductivity_over_relaxation_time_1e18_per_ohm_m_s": {"300 K": 0.0074, "600 K": 0.17, "900 K": 0.7}, "undoped_conductivity_over_relaxation_time_by_axis_1e18_per_ohm_m_s": {"a": {"300 K": 0.0053, "600 K": 0.14, "900 K": 0.63}, "c": {"300 K": 0.012, "600 K": 0.24, "900 K": 0.85}}, "undoped_carriers_of_each_sign_per_cm3": {"300 K": 2.5e+16, "600 K": 1e+18, "900 K": 6.3e+18}, "fermi_level_above_the_conduction_band_bottom_eV": {"300 K": [0.0, 0.1, 0.26, 0.47], "600 K": [-0.06, 0.05, 0.22, 0.45], "900 K": [-0.08, -0.02, 0.16, 0.42]}, "conductivity_mass_in_electron_masses": {"300 K": [0.17, 0.24, 0.59, 1.4], "600 K": [0.29, 0.34, 0.67, 1.4], "900 K": [0.53, 0.55, 0.8, 1.4]}, "seebeck_mass_in_electron_masses": {"300 K": [0.13, 0.16, 0.36, 2.0], "600 K": [0.19, 0.22, 0.46, 1.9], "900 K": [0.37, 0.39, 0.64, 1.8]}, "highest_power_factor_over_relaxation_time_1e10_W_per_m_K2_s": {"300 K": 7.2, "600 K": 23, "900 K": 37}, "doping_at_that_power_factor_per_cm3": {"300 K": 1e+21, "600 K": 1e+21, "900 K": 1e+21}, "seebeck_coefficient_at_that_power_factor_microvolt_per_K": {"300 K": -59, "600 K": -104, "900 K": -136}, "with_a_coefficient_of_at_least_100_microvolt_per_K": {"highest_power_factor_over_relaxation_time_1e10_W_per_m_K2_s": {"300 K": 1.1}, "doping_at_that_power_factor_per_cm3": {"300 K": 5e+18}, "seebeck_coefficient_at_that_power_factor_microvolt_per_K": {"300 K": -132}}, "gap_of_these_bands_eV": 0.22}, "ground_state": {"method": "r²SCAN", "program": "dft", "energy_above_hull_meV_per_atom": 0, "magnetic_order": "none"}, "notes_on_the_results": {"notes": ["The undoped crystal's own electrons and holes change the coefficient by 10 μV/K or more up to 10¹⁸ per cm³ at 600 K and up to 10¹⁹ at 900 K, and the second set's often at heavier doping and lower temperature too. Those values, of which some even have their sign reversed, hang on the gap, and on giving electrons and holes the same relaxation time. HSE06 gives these bands a gap of 0.46 eV.", "The bands have a gap of 0.22 eV, against a gap of 0.35 eV without spin–orbit coupling.", "Within 0.3 eV of their bottom, the conduction bands have minima at Γ (one valley).", "The undoped values hang on the gap, and the coefficient above all on the assumption that electrons and holes have the same relaxation time. At 900 K the two sets disagree even in its sign, so the bands alone don't settle it. At 300 K they hold only for a perfect crystal, since a real one's defects can outnumber so few carriers.", "The highest power factor is sought among the dopings of 10¹⁷ to 10²¹ per cm³ that give the coefficient the carriers' own sign, and leave the Fermi level within 0.5 eV of the gap. At 300, 600 and 900 K it is still rising at one of those limits. At 300 K its coefficient is under 100 μV/K in size, so the carriers' own conduction of heat would leave a poor thermoelectric.", "The remaining notes are on the crystal's structure and ground state.", "Without spin–orbit coupling, a narrow gap in r²SCAN of a compound of Sb, Te, Hg or Tl can be too wide as well as too narrow."]}, "run_times": {"this_property": ["r²SCAN+SOC single point with band energies, 4 runs (12 atoms, 75 k-points): from 18 s (bands at 13 k-points) to 45 s (bands at 60 k-points) on 16 vCPUs (AMD EPYC), summing to 2.0 min.", "BoltzTraP2, band interpolation and Boltzmann transport (12 atoms, 18 bands, 107 irreducible k-points): 10 s on 4 vCPUs (Intel Xeon).", "BoltzTraP2, band interpolation and search for valleys (12 atoms, 18 bands, 107 irreducible k-points): 8 s on 4 vCPUs (Intel Xeon).", "Together these used 33 vCPU-minutes."]}}